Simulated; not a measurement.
{"formula": "Ti6Zn2CN", "space_group": "Fm-3m", "property": "magnetic ground state among collinear orders", "method": {"name": "r²SCAN", "program": "dft", "known_error": "On metals with no moment on V to Ni or in an f shell in our tests, it told rightly whether a magnet has a net moment or is an antiferromagnet in 4 of 7, gave moments to 7 of 18 that have no magnetic order, and made weak magnets' moments several times too large. Its competing phases and elements may have used one too. Put on one zero, their energies agreed within 0.13 meV per atom in nine of ten, but about one magnetic run in fifty ended in another state."}, "notes": ["The moments are spins alone, and a site's is that within a sphere whose radius is about 0.4 of its atom's shortest bond.", "The polarisation is averaged over about 0.1 eV."], "caution": "Some of these results are doubtful; see the notes after them.", "values": {"magnetic_order": "ferromagnetic", "kind_of_order_is_decided_in_this_method": false, "net_moment_μB_per_formula_unit": 0.55, "magnetisation_T": 0.046, "site_moments_μB": {"Ti": 0.06}, "spin_polarisation_at_fermi_level_percent": 0, "list_of_orders": [{"order": "parallel spins", "energy_meV_per_magnetic_atom": -1.8}, {"order": "no moments", "energy_meV_per_magnetic_atom": 0}]}, "structure": {"cell": {"a": 8.234}, "sites": [["Ti", "24e", 0.2506, 0, 0], ["Zn", "8c", 0.25, 0.25, 0.25], ["C", "4a", 0, 0, 0], ["N", "4b", 0.5, 0.5, 0.5]], "relaxed_in": "r²SCAN", "starting_structure": "a calculated one from the Alexandria database"}, "ground_state": {"method": "r²SCAN", "program": "dft", "energy_above_hull_meV_per_atom": 11}, "notes_on_the_results": {"notes": ["By their coarse meshes of k-points, the list's energies can be several meV off.", "The magnetic order is undecided, since the lowest states are too close to rank with confidence. One of them has no moments, and the values are for another. The pairs that N bridges at over 140° are Ti–N–Ti at 4.11 Å (180°). DFT often gives a metal weak moments that the real one lacks, so this one's may not be real.", "This is the lowest state found from eight collinear starts. The list's distances and energies, per Ti, are from rougher runs with fewer k-points, on the structure relaxed from parallel spins. With the full k-points, and relaxed only where that promised a gain, the best other state lies 0.9 meV per Ti higher."]}}